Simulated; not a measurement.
{"formula": "Mg2HgS3", "space_group": "Fdd2", "property": "band gap under pressure", "method": {"name": "r²SCAN, from cells of slightly less and more volume with the shape and atoms relaxed, at 0 K", "program": "dft", "known_error": "In our tests of r²SCAN on nine mostly stiff crystals without moments, the gap's dE/d ln V was on average 1.0 eV from the measured one and its dE/dP 7 meV per GPa, though a soft crystal's error per GPa can be many times that."}, "notes": ["The slopes leave out spin–orbit coupling, which can change them.", "The remaining notes are on the crystal's structure and ground state.", "The gap in r²SCAN is typically 20 to 30% too narrow, by our tests."], "structure": {"cell": {"a": 8.116, "b": 24.353, "c": 11.504}, "sites": [["Mg", "8a", 0, 0, 0], ["Mg", "8a", 0, 0, 0.4986], ["Mg", "16b", 0.0015, 0.1657, 0.4978], ["Hg", "16b", 0.0004, 0.3312, 0.4989], ["S", "16b", 0, 0.2455, 0.3684], ["S", "16b", 0.0102, 0.0811, 0.875], ["S", "16b", 0.0092, 0.4173, 0.8775]], "relaxed_in": "r²SCAN", "starting_structure": "a calculated one from the Alexandria database"}, "values": {"gap_slope_with_pressure_meV_per_GPa": 54.7, "gap_slope_with_log_volume_eV": -3.23, "least_direct_gap_slope_with_log_volume_eV": -3.23, "hydrostatic_bulk_modulus_GPa": 59.1}, "ground_state": {"method": "r²SCAN", "program": "dft", "energy_above_hull_meV_per_atom": 34, "band_gap_eV": 2.2, "band_gap_with_spin_orbit_eV": 2.19, "magnetic_order": "none"}, "notes_on_the_results": {"notes": ["With 2% less and more volume (steps of 0.02 in ln V), and the shape and atoms relaxed, the pressure changes by +1.23 and −1.13 GPa, which is a bulk modulus of 59.1 GPa. Each 1% of volume changes a by 0.34%, b by 0.34% and c by 0.31%.", "The r²SCAN gap changes by +65 meV when squeezed and by −64 meV when stretched, so dE/d ln V is −3.23 eV and dE/dP is 54.7 meV per GPa.", "The gap stays direct, so the least direct gap has nearly the same slope."]}, "run_times": {"this_property": ["r²SCAN relaxation in a fixed cell, 6 runs (24 atoms, 96 k-points): from 27 s (1 step) to 65 s (5 steps) on 16 vCPUs (AMD EPYC), summing to 4.5 min.", "r²SCAN single point with band energies, 3 runs (24 atoms, 25 k-points): from 11 s (bands at 22 k-points) to 25 s (bands at 17 k-points) on 16 vCPUs (AMD EPYC), summing to 52 s.", "Together these used 85 vCPU-minutes."]}}